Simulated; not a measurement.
{"formula": "La3YMg4", "space_group": "P4/mmm", "property": "electric field gradients and quadrupole couplings", "method": {"name": "r²SCAN", "program": "dft", "known_error": "In our tests on 74 crystals, none a known magnet or with a U, 83 quadrupole couplings lay typically 10% from the measured ones, but small ones can be far off, and in four salts with nearly degenerate d orbitals Fe's Mössbauer splittings were mostly 1.6 to 3 times too large."}, "notes": ["The gradients are for atoms at rest. Vzz is the tensor's principal value of largest size. A coupling is the size of eQVzz/h, for the isotope's tabulated quadrupole moment Q (Stone, IAEA, INDC(NDS)-0833, 2021). A site's number counts its element's sites in the structure's order.", "The gradients are those of the magnetic state, whose order, uneven filling of the orbitals or slight distortion can give a site a gradient or an asymmetry that the structure's symmetry forbids. Where it makes a site's atoms differ, the largest is given. An NQR line leaves out the hyperfine field of that order, which would split it."], "caution": "Some of these results are doubtful; see the notes after them.", "structure": {"cell": {"a": 3.913, "c": 15.923}, "sites": [["La", "1a", 0, 0, 0], ["La", "2g", 0, 0, 0.2568], ["Y", "1b", 0, 0, 0.5], ["Mg", "2h", 0.5, 0.5, 0.1277], ["Mg", "2h", 0.5, 0.5, 0.3867]], "relaxed_in": "r²SCAN", "starting_structure": "a calculated one from the Alexandria database"}, "values": {"sites": {"La1": {"Vzz_1e21_V_per_m2": -2.65, "asymmetry": 0.0, "Vzz_axis": "along c", "isotope": "139La", "quadrupole_coupling_size_MHz": 13.2, "highest_NQR_line_MHz": 2.83}, "La2": {"Vzz_1e21_V_per_m2": -2.66, "asymmetry": 0.0, "Vzz_axis": "along c", "isotope": "139La", "quadrupole_coupling_size_MHz": 13.3, "highest_NQR_line_MHz": 2.84}, "Y": {"Vzz_1e21_V_per_m2": 1.76, "asymmetry": 0.0}, "Mg1": {"Vzz_1e21_V_per_m2": -0.03}, "Mg2": {"Vzz_1e21_V_per_m2": -0.02}}}, "ground_state": {"method": "r²SCAN", "program": "dft", "energy_above_hull_meV_per_atom": 4, "magnetic_order": "ferrimagnetic", "kind_of_order_is_decided_in_this_method": false}, "notes_on_the_results": {"notes": ["At Y, Mg1 and Mg2, a coarser mesh of k-points may change the gradient by up to a quarter, or by 0.04 × 10²¹ V/m² where it is small.", "At Mg1 the asymmetry comes out as 0.00, and 25Mg's coupling and highest NQR line as 0.137 and 0.041 MHz. Only Vzz is given as a value, and it shows only that the gradient is near zero, since in a metal so small a one may be mostly the k-mesh's noise.", "At Mg2 the asymmetry comes out as 0.00, and 25Mg's coupling and highest NQR line as 0.087 and 0.026 MHz. Only Vzz is given as a value, and it shows only that the gradient is near zero, since in a metal so small a one may be mostly the k-mesh's noise.", "The remaining notes are on the crystal's structure and ground state.", "The magnetic order is undecided, since the lowest states are too close to rank with confidence. DFT often gives a metal weak moments that the real one lacks, so this one's may not be real."]}, "run_times": {"this_property": ["r²SCAN single point with electric field gradients, 2 runs (8 atoms, spin-polarised): 33 s (768 k-points) and 63 s (1,734 k-points) on 16 vCPUs (AMD EPYC)."]}}